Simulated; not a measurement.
{"formula": "BaZrSe3", "space_group": "Pnma", "property": "electric field gradients and quadrupole couplings", "method": {"name": "r²SCAN+rVV10", "program": "dft", "known_error": "In our tests on 74 crystals, 83 quadrupole couplings of various elements lay typically 10% from the measured ones, and within 25% four times in five, though small ones can be far off."}, "notes": ["The gradients are for atoms at rest. Vzz is the tensor's principal value of largest size. A coupling is the size of eQVzz/h, for the isotope's tabulated quadrupole moment Q (Stone, IAEA, INDC(NDS)-0833, 2021). A site's number counts its element's sites in the structure's order."], "caution": "Some of these results are doubtful; see the notes after them.", "structure": {"cell": {"a": 9.061, "b": 4.034, "c": 14.956}, "sites": [["Ba", "4c", 0.0675, 0.25, 0.1741], ["Zr", "4c", 0.3362, 0.25, 0.9401], ["Se", "4c", 0.2124, 0.25, 0.7854], ["Se", "4c", 0.3325, 0.25, 0.5053], ["Se", "4c", 0.4743, 0.25, 0.1062]], "relaxed_in": "r²SCAN+rVV10", "starting_structure": "a calculated one from the Alexandria database"}, "values": {"sites": {"Ba": {"Vzz_1e21_V_per_m2": 4.9, "asymmetry": 0.52, "Vzz_axis": "along b", "isotope": "137Ba", "quadrupole_coupling_size_MHz": 28.0, "highest_NQR_line_MHz": 14.6}, "Zr": {"Vzz_1e21_V_per_m2": -3.81, "asymmetry": 0.48, "isotope": "91Zr", "quadrupole_coupling_size_MHz": 16.2, "highest_NQR_line_MHz": 4.67}, "Se1": {"Vzz_1e21_V_per_m2": 5.08, "asymmetry": 0.16}, "Se2": {"Vzz_1e21_V_per_m2": -5.3, "asymmetry": 0.93}, "Se3": {"Vzz_1e21_V_per_m2": 2.07, "asymmetry": 0.46}}}, "ground_state": {"method": "r²SCAN+rVV10", "program": "dft", "energy_above_hull_meV_per_atom": 0, "magnetic_order": "none"}, "notes_on_the_results": {"notes": ["Where the asymmetry is near 1, Vzz's sign and axis say little.", "The remaining notes are on the crystal's structure and ground state.", "At its size, the gap in r²SCAN+rVV10 is typically 20 to 40% too narrow, by our tests, and can be under half the real one."]}, "run_times": {"this_property": ["r²SCAN+rVV10 single point with electric field gradients (20 atoms, 72 k-points): 14 s on 16 vCPUs (AMD EPYC)."]}}